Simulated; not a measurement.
{"fragment": "CH3CCH", "formula": "C3H4", "face": "NiAl(100)", "about": "Part of a network of reactions for the thermal atomic layer deposition of NiAl on itself. The slab was cut from the crystal at rev-vdW-DF2's lattice (a = 2.881 Å), and is 8.6 Å thick, with its lowest 57% of atoms held and Al outermost. In rev-vdW-DF2 its surface energy is 26% above that of the lowest face that was tried, (110), at chemical potentials midway between those of the film's equilibria with its two neighbouring solids. In rev-vdW-DF2's tests of this slab with Cl, CO and an adatom, a finer k-mesh than the energies' moved an energy of adsorption by up to 0.02 eV (1.4%), a wider cell (where the site was the same) by 0.007 eV (0.4%), and more held layers by 0.03 eV (1.9%), where the percentages are of those energies' mean size.", "method": "Plane-wave PAW DFT. rev-vdW-DF2 made the structures and vibrations, from starts that learned potentials proposed, and r²SCAN+rVV10, optB88-vdW and RPBE are single points on those structures. optB88-vdW is close kin to rev-vdW-DF2, so their agreement shows little, and RPBE has no dispersion, so it binds large fragments too weakly. A star marks what is adsorbed. Each fragment is alone in its cell on a clean face, where a film that grows is crowded and rough. Energies are electronic, with no zero-point energy unless they say so. The slab is Al48Ni36, with its lowest 48 atoms held, in a cell of 1.00 nm² by 25 Å, with a dipole correction. Its k-mesh is 2×2 shifted for structures and 3×3 shifted for energies, which are extrapolated from a Gaussian smearing of 0.2 eV. Each energy had a search for lower electronic states. rev-vdW-DF2's also tested for a magnet, and the other methods have spin only where it found one. Free molecules and solids were relaxed in rev-vdW-DF2 too, in cells and meshes of their own, and each method has one cutoff for them and the slab. Atoms count as bonded within 1.22 times the sum of their covalent radii plus 0.1 Å, and hollows of different stacking aren't told apart. Wavenumbers are with the slab held still, so by the reduced mass the stretch of a bond to one of its atoms is too low, by up to about half where that atom is much the lighter.", "search": "The learned potential PET-MAD relaxed 112 starts, which were made by docking it at random sites. It then tried 64 changes to the lowest. Another learned potential relaxed 144 more starts. DFT relaxed 2 of the proposed structures.", "known_errors": ["Against 9 binding energies of H, O and small molecules on Ru, Rh and Ir, derived from measurements, the mean absolute error was 0.33 eV (29% of the mean size) in rev-vdW-DF2, 0.49 (43%) in r²SCAN+rVV10, 0.33 (29%) in optB88-vdW and 0.29 (25%) in RPBE. In rev-vdW-DF2, all of them were too strong. RPBE's error is mostly that of NH₃ and two alkanes, which it binds too weakly or not at all. In rev-vdW-DF2, 7 differences between them of over 0.2 eV (0.61 on average) were 25% off, and 100% had the right sign. So rev-vdW-DF2 missed our pass mark (0.2 eV and 25%, with differences under 50% off and 85% right in sign). Trends between faces are barely tested. No measured case had a halogen, a precursor or a large ligand, or was on Mo or a compound.", "A random 75 early fragments were searched again, about three times as hard and from another seed. In rev-vdW-DF2 that found a state over 0.1 eV lower (3% of a mean formation energy) in 6 of them, by at most 0.8 eV. The larger ones among them had had about 50 to 65 starts on PET-MAD, where later ones have 112."], "first_starts_that_became_something_else_on_PET-MAD": {"CH3CC* + H*": 1}, "adsorption_energy_eV": {"reaction": "CH3CCH(g) → CH3CCH*", "rev-vdW-DF2": -2.89, "r²SCAN+rVV10": -2.96, "optB88-vdW": -2.94, "RPBE": -2.15, "range": "0.81 eV, 30% of their mean size (0.07 eV without RPBE)", "signs": "agree"}, "formation_energy_eV": {"reaction": "3 CH4(g) → CH3CCH* + 4 H2(g)", "rev-vdW-DF2": 1.95, "r²SCAN+rVV10": 2.35, "optB88-vdW": 1.83, "RPBE": 2.82, "range": "0.99 eV, 44% of their mean size (0.52 eV without RPBE)", "signs": "agree"}, "desorption": {"about": "Whole, by detailed balance with an ideal gas, assuming that every collision sticks with no barrier, on 15 sites a nm². It may react sooner. The adsorbate's atoms vibrate harmonically on a rigid slab, with imaginary modes and those under 50 cm⁻¹ raised to that, which understates the entropy of what is loosely bound.", "°C": [200, 300, 400], "rev-vdW-DF2_zero_point_change_on_adsorbing_eV": 0.03, "free_energy_of_adsorption_at_10_Pa_eV": {"rev-vdW-DF2": [-1.58, -1.31, -1.04], "r²SCAN+rVV10": [-1.65, -1.38, -1.11], "optB88-vdW": [-1.64, -1.36, -1.1], "RPBE": [-0.84, -0.57, -0.3]}, "log10_rate_constant_per_s": {"rev-vdW-DF2": [-12.7, -7.4, -3.8], "r²SCAN+rVV10": [-13.5, -8.0, -4.3], "optB88-vdW": [-13.3, -7.9, -4.2], "RPBE": [-4.8, -0.9, 1.8], "range": [8.7, 7.1, 6.1], "range_without_RPBE": [0.8, 0.6, 0.5]}}, "in_rev-vdW-DF2": {"bonded": "C to 2 Al (×2)", "bonds_to_the_slab_Å": {"C1–Al(s)": [2.05, 2.05], "C3–Al(s)": [2.08, 2.08]}, "own_bonds_Å": {"C1–H2": 1.1, "C1–C3": 1.51, "C3–C4": 1.52, "C4–H5": 1.1, "C4–H6": 1.11, "C4–H7": 1.11}, "bader_charge_e": -2.32, "bader_charges_e": {"C1": -1.22, "H2": 0.01, "C3": -1.1, "C4": 0.03, "H5": -0.02, "H6": -0.01, "H7": -0.01}, "work_function_eV": {"clean": 4.22, "with_it": 4.19}, "largest_move_of_a_slab_atom_Å": 0.27, "wavenumbers_cm-1": "123 166 246 276 320 344 403 577 694 810 975 998 1067 1140 1344 1417 1430 2885 2930 2932 2967", "poses_and_their_eV_above_it_on_the_structures_mesh": [["C to 2 Al (×2)", 0.0], ["C to 2 Al (×2)", 0.19]], "structure_Å": "C1 0.00 0.00 1.46; H2 -0.40 0.27 2.46; C3 1.25 -0.84 1.51; C4 1.76 -1.17 2.90; H5 2.67 -1.78 2.88; H6 0.99 -1.73 3.48; H7 1.98 -0.25 3.48; Al(s) -1.33 -0.73 0.08; Al(s) 0.17 1.51 0.08; Al(s) 1.08 -2.33 0.07; Al(s) 2.57 -0.10 0.07"}, "run_times": ["a search for a fragment's poses with the learned potential PET-MAD (91 atoms): 285 s on 16 vCPUs (AMD EPYC).", "relaxations with a learned potential, and not DFT (91 atoms): 15 s on one shared H100.", "rev-vdW-DF2 relaxation of a slab, 3 runs (84 to 91 atoms): 53 to 133 s each on 16 vCPUs (Intel Xeon).", "rev-vdW-DF2 single point on a slab, with a search for lower electronic states, 3 runs (84 to 91 atoms): 25 to 729 s each on 16 vCPUs (AMD EPYC, Intel Xeon).", "r²SCAN+rVV10 single point on a slab, with a search for lower electronic states, 2 runs (84 to 91 atoms): 214 to 238 s each on 16 vCPUs (Intel Xeon).", "optB88-vdW single point on a slab, with a search for lower electronic states, 2 runs (84 to 91 atoms): 37 to 56 s each on 16 vCPUs (AMD EPYC, Intel Xeon).", "RPBE single point on a slab, with a search for lower electronic states, 2 runs (84 to 91 atoms): 54 to 58 s each on 16 vCPUs (Intel Xeon).", "rev-vdW-DF2 force constants of an adsorbate by finite differences in the DFT code, 2 runs (91 atoms): 438 to 462 s each on 16 vCPUs (AMD EPYC, Intel Xeon)."]}